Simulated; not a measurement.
{"formula": "SnHPO4", "space_group": "P2_1/c", "property": "point defect", "of": {"defect": "N on O's site", "site": ["O", "4e", 0.4878, 0.0805, 0.7699]}, "method": {"name": "HSE06 supercell at one k-point, with the atoms held where r²SCAN+rVV10 left them after a search in PBEsol, and corrected for its size", "program": "VASP 6.6.1, with our DFT code for the band gap and the permittivities, and pydefect 0.10.1 for the correction", "known_error": "Only two deep acceptors' levels were checked, which were 0.06 and 0.13 eV deeper than measured; it binds localised holes less deeply than our study in r²SCAN, by up to 2 eV in the widest gaps."}, "notes": ["Charges from +1 to −3 were calculated, in a supercell of 112 atoms whose images lie 10.1 Å apart. There, at one mean-value k-point, away from Γ, VASP relaxed 17 defect structures with PBEsol, and then, with r²SCAN+rVV10, the best at each charge that the defect held. A relaxation stops, often at its first step in the second functional, once it is predicted to gain under 4 meV more in the first or 8 meV in the second, and that gain is counted. One that runs out of steps may have up to 50 meV left. The size correction (after Kumagai and Oba) uses a static permittivity of 10 to 44 by axis. Of three sites it is on the one that is lowest at a charge of −1, by 0.01 and 0.22 eV in PBEsol. Its other charges were started only there, and on another site its levels may differ. Of the four sites that O has, only three were calculated.", "Only the nearest neighbours are listed, so longer bonds may be left out.", "The remaining notes are on the crystal's structure and ground state.", "The gap in r²SCAN+rVV10 is typically 20 to 30% too narrow, by our tests."], "caution": "Some of these results are doubtful; see the notes after them.", "structure": {"cell": {"a": 4.595, "b": 13.431, "c": 5.753, "beta": 98.37}, "sites": [["Sn", "4e", 0.0609, 0.1552, 0.119], ["H", "4e", 0.4118, 0.0131, 0.7093], ["P", "4e", 0.4184, 0.6506, 0.9251], ["O", "4e", 0.186, 0.7183, 0.7864], ["O", "4e", 0.3127, 0.2135, 0.4658], ["O", "4e", 0.3039, 0.59, 0.1151], ["O", "4e", 0.4878, 0.0805, 0.7699]], "relaxed_in": "r²SCAN+rVV10", "starting_structure": "a measured one from the Crystallography Open Database"}, "values": {"host_band_gap_eV": 4.45, "stable_charges": [0, -1], "further_charges_may_be_stable": true, "transition_levels": [{"charges": "0/-1", "above_valence_band_eV": 0.9, "below_conduction_band_eV": 3.55}]}, "ground_state": {"method": "r²SCAN+rVV10", "program": "our DFT code", "energy_above_hull_meV_per_atom": 0, "magnetic_order": "none"}, "notes_on_the_results": {"notes": ["VASP then ran HSE06 on two of the defect's structures and on the perfect cell, with the atoms held. Those are the states that were stable in r²SCAN or might become so, and the hybrid hasn't tested any other charge. The valence-band top is the perfect cell's highest level, moved by r²SCAN's step from its k-point to the true top, and the gap of 4.5 eV is HSE06's by our DFT code. These values leave out spin–orbit coupling, which narrows the ground state's gap by 0.03 eV.", "As the Fermi level rises through the gap, the defect's charge goes from 0 to −1. (0/−1) lies 0.90 eV above the valence-band top and 3.55 eV below the conduction-band bottom. No positive state was found to be stable in the gap (but no starting structure put a second hole into the first one's distortion).", "Counting from the valence-band top, the study from r²SCAN+rVV10's energies, in the same gap, has (0/−1) at 1.47 eV. That study's energy at a charge of 0 isn't plain r²SCAN's, whose self-interaction tends to spread a carrier. The trapped hole's energy is taken from its orbital, as calculated in the same structure without that carrier.", "At a charge of −1, it has 1 H at 1.03 Å, where O had 1 H at 1.01 Å, and lies 0.5 Å off the site. At a charge of 0, with one unpaired electron and 69% of the atoms' spin on one Sn and one N, it has 1 H at 1.03 Å, where O had 1 H at 1.01 Å, and lies 0.6 Å off the site.", "With self-interaction taken out, the study in r²SCAN traps a hole 1.47 eV from the valence-band top, at a charge of 0. Methods can differ by half an eV or more on such a carrier, even on one structure.", "At a charge of +1, r²SCAN+rVV10's own state would be stable. It is left out, since this method can't put a further hole's energy on the same footing as the trapped first one's, so the defect may well turn positive.", "HSE06 often makes so wide a gap too narrow, by a few tenths of an eV or, in the widest, by over 2 eV, so levels may lie further from one edge or both than is given, and one just inside the true gap may be missed."]}, "run_times": {"this_property": ["Our DFT code, r²SCAN single point (28 atoms, 30 k-points): 19 s on 4 vCPUs (AMD EPYC).", "Our DFT code, r²SCAN single point (28 atoms, 112 k-points): 16 s on 16 vCPUs (AMD EPYC).", "Our DFT code, r²SCAN single point with band energies, 2 runs (28 atoms, 30 k-points): 16 s (bands at 72 k-points) and 17 s (bands at 17 k-points) on 16 vCPUs.", "Our DFT code, HSE06 single point (28 atoms, 16 k-points): 72 s on 16 vCPUs (AMD EPYC).", "Our DFT code, r²SCAN single point with band energies (28 atoms, 72 k-points, bands at 4 k-points): 16 s on 16 vCPUs (AMD EPYC).", "Our DFT code, r²SCAN DFPT Γ-point phonons, permittivity and Born charges with their ground state (28 atoms, 30 k-points, further k-points of its own for the field's response): 73 s on 16 vCPUs (AMD EPYC).", "pydefect, finite-size charge corrections, 30 runs: 2 to 7 s each on 4 vCPUs (AMD EPYC), summing to 1.8 min.", "Its runs, timed or not, include those on the perfect crystal, and the semilocal search for the defect's structures."]}}